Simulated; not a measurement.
{"formula": "C12H18BaN8O10", "space_group": "C2", "property": "spin–orbit splittings at the band edges", "method": {"name": "r²SCAN with spin–orbit coupling", "program": "dft", "known_error": "In our tests on 11 semiconductors with no atom heavier than tellurium, r²SCAN's split-off energies were typically 5% under the measured ones (in Carrier and Wei, arXiv:cond-mat/0403409), while its gaps are usually too narrow, and its spin splittings have had only one test against measurement (Sakano et al., arXiv:1205.3005)."}, "notes": ["The bands, and so the gap, were made self-consistent with spin–orbit coupling, with no atom moved.", "Coordinates of k are in the reciprocal axes of the conventional cell.", "The remaining notes are on the crystal's structure and ground state.", "The gap in r²SCAN+rVV10 is typically 20 to 30% too narrow, by our tests."], "structure": {"cell": {"a": 24.65, "b": 4.641, "c": 8.18, "beta": 103.92}, "sites": [["Ba", "2a", 0, 0.0157, 0], ["C", "4c", 0.0459, 0.4013, 0.3202], ["C", "4c", 0.0859, 0.5329, 0.4742], ["C", "4c", 0.1433, 0.579, 0.4379], ["C", "4c", 0.1857, 0.6966, 0.5834], ["C", "4c", 0.2228, 0.9868, 0.7855], ["C", "4c", 0.2387, 0.5977, 0.6521], ["O", "4c", 0.0213, 0.1706, 0.3399], ["O", "4c", 0.0408, 0.5307, 0.1826], ["O", "4c", 0.0831, 0.7609, 0.8668], ["O", "4c", 0.1218, 0.0471, 0.0711], ["O", "4c", 0.1677, 0.6765, 1.0123], ["N", "4c", 0.0897, 0.346, 0.6246], ["N", "4c", 0.1251, 0.8257, 0.9845], ["N", "4c", 0.1764, 0.9416, 0.668], ["N", "4c", 0.2386, 0.2845, 0.2203], ["H", "4c", 0.052, 0.243, 0.6153], ["H", "4c", 0.0683, 0.7403, 0.4991], ["H", "4c", 0.0971, 0.4721, 0.7322], ["H", "4c", 0.1215, 0.1871, 0.6368], ["H", "4c", 0.137, 0.7236, 0.3293], ["H", "4c", 0.1584, 0.3741, 0.3996], ["H", "4c", 0.199, 0.273, 0.1467], ["H", "4c", 0.2302, 0.161, 0.875], ["H", "4c", 0.2385, 0.9171, 0.3795]], "relaxed_in": "r²SCAN+rVV10", "starting_structure": "a measured one from the Crystallography Open Database"}, "values": {"r²SCAN_gap_without_the_coupling_eV": 3.24, "r²SCAN_gap_with_the_coupling_eV": 3.23, "valence_top_at": "near k = (0.04, 0.46, 0)", "conduction_bottom_at": "near k = (0.17, 0.5, 0)", "valence_spin_splitting_meV": 0, "conduction_spin_splitting_meV": 0, "conduction_spin_splitting_coefficient_α_eV_Å": "under 0.05"}, "ground_state": {"method": "r²SCAN+rVV10", "program": "dft", "energy_above_hull_meV_per_atom": 292, "magnetic_order": "none"}, "notes_on_the_results": {"notes": ["Without the coupling, neither edge is a threefold level that lies clear of the other bands, so no split-off energy is given.", "Spins at the valence edge: the band's two branches lie within 1 meV of each other. The edge lies 0.133 Å⁻¹ from the zone-boundary point k = (0.5, 0.5, 0), where time reversal makes them meet, and 8.2 meV higher than the band there. That is more than the splitting, so the edge has been moved by something else, and no linear coefficient describes it.", "Spins at the conduction edge: the band's two branches lie within 1 meV of each other. Near the zone-boundary point k = (0.5, 0.5, 0) they have no splitting that is linear in k, or one with a coefficient under 0.05 eV Å."]}, "run_times": {"this_property": ["r²SCAN single point, 2 runs (49 atoms): 12 s (25 k-points) and 19 s (96 k-points) on 16 vCPUs (AMD EPYC).", "r²SCAN single point with band energies, 2 runs (49 atoms, 25 k-points): 17 s (bands at 18 k-points) and 34 s (bands at 75 k-points) on 16 vCPUs (AMD EPYC).", "r²SCAN+SOC single point with band energies (49 atoms, 25 k-points, with a search for the band edges over many further k-points): 1.9 min on 16 vCPUs (AMD EPYC).", "Together these used 52 vCPU-minutes."]}}